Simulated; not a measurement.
{"formula": "CaLaC4", "space_group": "C2/m", "property": "plasma frequency and Fermi velocity", "method": {"name": "r²SCAN", "program": "The DFT code and BoltzTraP2 26.3.1", "known_error": "In our tests on 28 metals, its plasma frequencies missed the measured ones by 13% in the median and were mostly too high, most of all in the magnets Fe and FeSn, at 1.7 and 2.6 times the measured."}, "notes": ["BoltzTraP2 interpolated the bands from 608 irreducible k-points. The sums over the Fermi surface are at 300 K, without spin–orbit coupling. The plasma frequency is Drude's, unscreened. All electrons are taken to have one mean free path λ, which isn't calculated. Correlations that make electrons heavier are left out."], "structure": {"cell": {"a": 7.573, "b": 3.92, "c": 7.541, "beta": 117.96}, "sites": [["Ca", "2a", 0, 0, 0], ["La", "2d", 0, 0.5, 0.5], ["C", "4i", 0.1971, 0, 0.8041], ["C", "4i", 0.2963, 0, 0.7069]], "relaxed_in": "r²SCAN", "starting_structure": "a calculated one, made by putting other elements into a structure from the Materials Project or the Crystallography Open Database and relaxing it with the learned potential PET-OMat"}, "values": {"plasma_frequency_eV": 3.89, "rms_fermi_velocity_1e5_m_per_s": 7.3, "resistivity_times_mean_free_path_1e-16_ohm_m2": 24.6, "lowest_plasma_frequency_eV": 3.03, "highest_plasma_frequency_eV": 4.58, "resistivity_times_mean_free_path_along_best_axis_1e-16_ohm_m2": 19.1, "resistivity_times_mean_free_path_along_worst_axis_1e-16_ohm_m2": 36.3}, "ground_state": {"method": "r²SCAN", "program": "dft", "energy_above_hull_meV_per_atom": 70, "magnetic_order": "none"}, "notes_on_the_results": {"notes": ["The plasma frequency is 4.58 eV at 13° from a, 3.90 along b and 3.03 at 13° from the normal to the ab plane, with a root mean square of 3.89. On their own k-mesh, these sums have 0.18 states per eV and atom at the Fermi level.", "The resistivity times λ is 19.1 × 10⁻¹⁶ Ω m² at 15° from a, 23.7 along b and 36.3 at 15° from the normal to the ab plane, with a harmonic mean of 24.6."]}, "run_times": {"this_property": ["r²SCAN single point with band energies (6 atoms, 480 k-points, bands at 202 k-points): 13 s on 4 vCPUs (AMD EPYC).", "r²SCAN single point with band energies, 2 runs (6 atoms, 480 k-points): 7 s (bands at 608 k-points) and 7 s (bands at 320 k-points) on 16 vCPUs (AMD EPYC).", "BoltzTraP2, band interpolation and Boltzmann transport, 2 runs (6 atoms, 2 bands): 6 s (202 irreducible k-points) and 7 s (608 irreducible k-points) on 4 vCPUs (AMD EPYC).", "Together these used 5.5 vCPU-minutes."]}}